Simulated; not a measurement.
{"formula": "Sr2Ni3CuSi2", "space_group": "P3m1", "property": "surface energy and work function", "of": {"face": "(1 0 -1 0)", "terminations": ["SrNiCu, with 2 Si at 1.17 Å beneath it as cut", "SrNi2, with 2 Si at 1.16 Å beneath it as cut"]}, "method": {"name": "r²SCAN on a slab", "program": "dft", "known_error": "In our r²SCAN tests, work functions were 0.2 eV too low on average and up to 0.7 (37 faces of 16 crystals), and five elements' mean surface energies within 21% of measurement; compounds' are untested."}, "notes": ["The slab has no spin, so any moment that Ni would take up at the face is left out.", "The surface stress is rough: in our test on one face of a metal, it went from 0.8 to 1.9 N/m with the mesh and the thickness.", "The slab's two sides differ, so its energy and stress are their means, and any pair of numbers is in the order of the terminations.", "The slab is bare and stoichiometric. A learned potential (PET-OMat) chose its cut and starting positions, from which r²SCAN relaxed it, with its middle held. A reconstruction may have been missed, and no other thickness was tried."], "structure": {"cell": {"a": 4.034, "c": 10.536}, "sites": [["Sr", "1a", 0, 0, 0], ["Sr", "1b", "1/3", "2/3", 0.4933], ["Ni", "1a", 0, 0, 0.2774], ["Ni", "1a", 0, 0, 0.716], ["Ni", "1b", "1/3", "2/3", 0.211], ["Cu", "1b", "1/3", "2/3", 0.782], ["Si", "1c", "2/3", "1/3", 0.2446], ["Si", "1c", "2/3", "1/3", 0.7347]], "relaxed_in": "r²SCAN", "starting_structure": "a calculated one from the Open Quantum Materials Database", "slab": {"atoms": 24, "thickness_A": 10.5, "surface_cell": {"a": 4.03, "b": 10.54, "gamma": 90.0}}}, "values": {"mean_surface_energy_J_per_m2": 1.54, "work_function_eV": [3.07, 3.1], "mean_tensile_surface_stress_averaged_over_directions_N_per_m": 0.7, "outer_atoms_move_out_from_slab_middle_A": [{"Sr": -0.08, "Ni": -0.16, "Cu": -0.1}, {"Sr": 0.02, "Ni": -0.15}]}, "ground_state": {"method": "r²SCAN", "program": "dft", "energy_above_hull_meV_per_atom": 8, "magnetic_order": "none"}, "notes_on_the_results": {"notes": ["The cut breaks 14.1 Sr–Ni (3.22 to 3.31 Å), 7.1 Ni–Si (2.34 to 2.36 Å), 7.1 Sr–Si (3.45 to 3.51 Å), 4.7 Ni–Cu (2.43 Å), 4.7 Ni–Ni (2.43 Å), 4.7 Sr–Cu (3.27 Å) and 2.4 Cu–Si (2.38 Å) bonds per nm², besides 2.4 Sr–Si (3.64 Å) contacts, for the two new faces together.", "Another cut of this face gives 1.46 J/m², as the mean of its two sides.", "Another cut of this face gives 1.5 J/m², as the mean of its two sides."]}, "run_times": {"this_property": ["The learned potential PET-OMat, first guess at the structure, which DFT may not use (8 atoms): 9 s on 4 vCPUs (AMD EPYC).", "The learned potential PET-OMat, screening and relaxations of candidate slabs, 3 runs (at most 112 atoms): from 51 s (1 face) to 3.9 min (14 faces) on 16 vCPUs, summing to 5.7 min.", "r²SCAN relaxation in a fixed cell (8 atoms, 81 k-points, cell with vacuum, 4 steps): 26 s on 4 vCPUs (Intel Xeon).", "r²SCAN relaxation in a fixed cell, 6 runs (cell with vacuum): from 27 s (16 atoms, 54 k-points, 4 steps) to 3.4 min (64 atoms, 20 k-points, 5 steps) on 16 vCPUs (AMD EPYC), summing to 10 min.", "r²SCAN single point (8 atoms, 196 k-points, cell with vacuum): 28 s on 4 vCPUs (Intel Xeon).", "r²SCAN single point, 13 runs: from 11 s (8 atoms, 1,372 k-points) to 5.8 min (64 atoms, 35 k-points, cell with vacuum) on 16 vCPUs (AMD EPYC), summing to 21 min.", "Together these used 9.8 vCPU-hours.", "These runs were for 7 cuts of its faces together."]}}